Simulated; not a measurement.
{"material": "amorphous Si₅₉Al₃₀Zr₁₁ oxynitride with 34% N", "nominal_atomic_percent": {"Al": 11.62, "N": 20.83, "O": 40.43, "Si": 22.86, "Zr": 4.26}, "how_its_cells_were_made": "The learned potential PET-MAD-S 1.6 cooled 6 melts of about 98 atoms (starting temperature 3600 to 4100 K) at 79 to 89 K/ps, with its pressure corrected to DFT's, to 45% of their starting temperature, and then to 300 K in a few ps. VASP, in r²SCAN+rVV10 without spin, then relaxed each glass's atoms and volume at 0 K. Springs kept the hot anions from pairing. So fast a quench leaves more disorder than a real glass has, and the composition may really crystallise or unmix.", "cell": "Number 6 of 6. One cell's values scatter about the glass's.", "atoms_in_the_cell": {"Al": 12, "N": 20, "O": 40, "Si": 22, "Zr": 4}, "structure": {"method": "A learned potential's quench, last relaxed in r²SCAN+rVV10 by our DFT code.", "cubic_cell_side_angstrom": 10.536, "positions_angstrom": {"Al": [[1.37, 6.51, 3.67], [0.26, 7.1, 0.51], [4.08, 5.3, 4.09], [2.82, 1.28, 6.49], [7.95, 9.15, 1.6], [1.6, 1.15, 1.24], [6.58, 6.48, 2.55], [10.53, 1.92, 6.86], [5.71, 7.45, 10.53], [2.46, 8.09, 8.87], [10.28, 9.43, 7.74], [9.15, 0.49, 4.93]], "N": [[8.0, 4.59, 9.32], [3.88, 0.57, 1.13], [6.15, 3.27, 5.37], [2.66, 0.26, 4.96], [4.46, 6.26, 5.57], [5.51, 2.16, 2.79], [1.38, 2.48, 5.65], [8.02, 5.71, 1.62], [0.33, 6.33, 2.19], [7.94, 0.95, 3.65], [5.51, 4.88, 2.85], [2.32, 2.04, 2.77], [2.88, 9.89, 9.0], [1.99, 5.43, 6.7], [6.65, 7.61, 6.86], [4.63, 8.86, 0.25], [6.51, 7.46, 4.13], [3.57, 3.77, 5.05], [0.07, 10.31, 9.31], [4.51, 1.79, 7.02]], "O": [[7.83, 3.61, 3.75], [8.29, 9.14, 5.43], [2.86, 5.82, 2.94], [1.12, 8.17, 7.55], [6.69, 7.88, 1.43], [7.19, 6.94, 9.65], [6.81, 2.32, 8.47], [5.86, 3.54, 0.19], [9.89, 4.05, 2.54], [1.23, 4.51, 0.18], [5.38, 0.22, 4.52], [8.27, 2.64, 0.33], [8.02, 4.75, 6.39], [3.94, 9.12, 3.09], [9.75, 6.01, 10.06], [8.76, 8.76, 3.06], [6.78, 10.52, 7.18], [3.67, 3.57, 1.38], [0.01, 1.05, 3.83], [8.71, 8.66, 7.94], [1.53, 1.11, 7.64], [10.03, 0.17, 6.48], [8.92, 6.4, 4.09], [0.19, 2.29, 1.15], [0.87, 10.14, 1.33], [9.94, 6.43, 6.9], [2.02, 1.63, 10.14], [5.35, 0.47, 9.31], [1.11, 7.48, 5.05], [1.07, 4.79, 4.29], [8.94, 2.29, 5.83], [9.49, 8.41, 0.53], [4.95, 5.99, 0.57], [4.52, 4.47, 7.49], [4.47, 8.81, 5.71], [8.8, 0.14, 1.03], [6.23, 10.16, 2.12], [1.66, 7.56, 10.26], [3.67, 7.0, 8.19], [10.28, 2.96, 8.25]], "Si": [[7.49, 9.07, 6.94], [0.91, 6.83, 6.53], [4.67, 9.64, 1.75], [1.93, 4.12, 5.5], [5.53, 7.53, 5.55], [4.71, 3.35, 6.29], [7.86, 3.45, 5.49], [1.59, 1.4, 4.23], [8.16, 5.86, 10.47], [8.15, 7.91, 4.25], [4.11, 10.3, 10.04], [1.62, 0.47, 9.12], [6.16, 3.49, 3.67], [10.14, 9.92, 0.36], [3.94, 2.04, 2.07], [7.14, 3.22, 9.79], [5.01, 4.52, 1.16], [6.35, 0.73, 3.37], [9.37, 5.63, 2.68], [4.01, 9.86, 4.59], [5.82, 1.13, 7.92], [3.68, 5.84, 7.06]], "Zr": [[10.09, 3.67, 9.97], [9.01, 2.08, 2.23], [1.48, 4.24, 2.04], [8.14, 6.24, 7.66]]}}, "density": {"method": "The volume that VASP's r²SCAN+rVV10 gave after the learned potential's quench.", "known_error": "It was 4% from the measured density (root mean square) in 45 oxide glasses and dense films.", "g_per_cm3": 3.16}, "thermal_conductivity": {"method": "Calculated by the harmonic theory of Allen and Feldman, in r²SCAN+rVV10 without spin, by our plane-wave PAW DFT code. That relaxed the cell's atoms again at its volume, to 0.003 eV/Å, and found its force constants by perturbation theory, at 500 eV and Γ. They were interpolated to 4×4×4 wavevectors, with the long-ranged forces of the Born charges. A mode's diffusivity sums its couplings to the others by the heat flux, and we gave that sum's delta function a Gaussian's standard deviation of 1.6 meV, which is four spacings of the lower half of the modes. The modes have Bose–Einstein statistics, and the structure is frozen at every temperature. Anharmonicity, the long free paths of sound waves, any electrons' heat and a film's interfaces are left out.", "known_error": "It usually reads low, and it failed its check on films. For about 55 bulk oxide glasses at room temperature, it gave a median 0.8 of the measured value, and 0.65 to 1.1 for eight in ten. About a quarter of those were measured as diffusivities, which we multiplied by our own heat capacities. For 19 oxide and nitride films the median was 0.8 too, but that range was 0.5 to 1.6, and it predicted the changes between one laboratory's films no better than assuming none. In–Zn and In–Ga–Zn oxides read 0.45 to 0.75, and no oxide of Hf or Zr could be checked. Other temperatures are nearly unchecked, and the cold values can be much lower still, as Si₃N₄'s was at 100 K.", "at_300_k_w_per_m_k": 1.02, "along_x_y_and_z_at_300_k_w_per_m_k": [1.08, 1.03, 0.939], "by_temperature_w_per_m_k": {"100 K": 0.417, "150 K": 0.636, "200 K": 0.8, "250 K": 0.923, "300 K": 1.02, "400 K": 1.14, "500 K": 1.22, "600 K": 1.27}}, "dielectric_response": {"method": "Perturbation theory in r²SCAN+rVV10 by our DFT code, on a shifted 2×2×2 mesh, with the ions' part from the harmonic modes at Γ. One soft mode can dominate that part in a cell.", "known_error": "These weren't themselves checked against measurements. In 356 oxide cells both constants were a median 2% above those of a method in VASP, whose static constant erred by about 25% against measured oxides. That one was 1.6 to 1.8 times too high for five of nine films with much La or Zr, and only 0.4 to 0.6 of the four highest measured constants, those of Nb₂O₅, SrTa₂O₆, LaLuO₃ and a bismuth borate.", "electronic_dielectric_constant": 3.24, "static_dielectric_constant": 8.73, "mean_born_charges_e": {"Al": 2.83, "N": -2.25, "O": -1.93, "Si": 3.19, "Zr": 4.48}}, "run_times": ["r²SCAN+rVV10 relaxation, perturbation theory with a field and Allen–Feldman sums in our DFT code (98 atoms): 358 s on 16 vCPUs (AMD EPYC)."]}